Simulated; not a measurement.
{"formula": "AgGaTeSe", "space_group": "I2_12_12_1", "property": "surface energy and band edges", "of": {"face": "(0 1 1)", "terminations": ["Se, with Ga at 0.51 Å beneath it as cut", "Ag, with Te at 0.60 Å beneath it as cut"]}, "method": {"name": "r²SCAN+rVV10 on a slab, with HSE06 for the band edges that are marked so", "program": "dft", "known_error": "In our tests on ten faces, ionisation energies were on average 0.4 eV off in HSE06 and 0.8 in r²SCAN, and up to 1.1 and 1.7 too low (MgO), and seven faces' affinities 0.3 and 0.4 eV off on average, and up to 0.9 and 1.2; the surface energy is untested."}, "notes": ["The cut breaks 5.1 Ag–Se (2.67 Å), 2.5 Ag–Te (2.76 Å) and 2.5 Ga–Te (2.60 Å) bonds per nm², for the two new faces together.", "The slab's two sides differ, so its energy and stress are their means, and any pair of numbers is in the order of the terminations.", "The slab is bare and stoichiometric. A learned potential (PET-OMat) chose its cut and starting positions, from which r²SCAN+rVV10 relaxed it, with its middle held. A reconstruction may have been missed.", "The remaining notes are on the crystal's structure and ground state.", "r²SCAN+rVV10 puts Cu's and Ag's filled d levels too high, so such a compound's gap is typically 0.6 to 1.1 eV too narrow, and can close.", "With spin–orbit coupling a gap in r²SCAN+rVV10 is usually too narrow, so it needn't be nearer the real one than the gap without."], "caution": "Some of these results are doubtful; see the notes after them.", "values": {"mean_surface_energy_J_per_m2": 0.42, "ionisation_energy_eV": [5.49, 5.24], "electron_affinity_eV": [4.68, 4.43], "ionisation_energy_hse06_eV": [5.79, 5.52], "electron_affinity_hse06_eV": [4.47, 4.2], "mean_tensile_surface_stress_averaged_over_directions_N_per_m": 0.2, "outer_atoms_move_out_from_slab_middle_A": [{"Se": -0.19}, {"Ag": -0.94}]}, "structure": {"cell": {"a": 6.056, "b": 6.284, "c": 11.436}, "sites": [["Ag", "4c", 0, 0.25, 0.1086], ["Ga", "4c", 0, 0.25, 0.6192], ["Te", "4a", 0.7381, 0, 0.25], ["Se", "4b", 0.25, 0.9623, 0]], "relaxed_in": "r²SCAN+rVV10", "starting_structure": "a calculated one from the Materials Project", "slab": {"atoms": 32, "thickness_A": 22.0, "surface_cell": {"a": 6.06, "b": 7.19, "gamma": 65.1}}}, "ground_state": {"method": "r²SCAN+rVV10", "program": "dft", "energy_above_hull_meV_per_atom": 15, "magnetic_order": "none"}, "notes_on_the_results": {"notes": ["Relaxing forms new Ag–Ag bonds of 2.94 Å.", "It moves Ag atoms by up to 1.4 Å, so the values are of a face that has rearranged, and may no longer end as it was cut.", "The values leave out spin–orbit coupling, which takes the crystal's gap from 0.81 to 0.67 eV, and can move both band edges."]}, "run_times": {"this_property": ["The learned potential PET-OMat, first guess at the structure, which DFT may not use (8 atoms): 9 s on 4 vCPUs (Intel Xeon).", "The learned potential PET-OMat, screening and relaxations of candidate slabs, 3 runs (at most 128 atoms): from 42 s (1 face) to 4.7 min (14 faces) on 16 vCPUs, summing to 7.2 min.", "r²SCAN+rVV10 single point, 10 runs (cell with vacuum): from 22 s (24 atoms, 9 k-points) to 2.2 min (40 atoms, 16 k-points) on 16 vCPUs, summing to 8.6 min.", "r²SCAN+rVV10 single point, 5 runs: from 24 s (8 atoms, 128 k-points) to 2.1 min (24 atoms, 20 k-points, cell with vacuum) on 4 vCPUs, summing to 5.6 min.", "r²SCAN+rVV10 relaxation in a fixed cell (24 atoms, 16 k-points, cell with vacuum, 7 steps): 3.1 min on 4 vCPUs (AMD EPYC).", "r²SCAN+rVV10 relaxation in a fixed cell, 4 runs (16 k-points, cell with vacuum): from 81 s (32 atoms, 5 steps) to 4.2 min (40 atoms, 7 steps) on 16 vCPUs (Intel Xeon), summing to 8.9 min.", "r²SCAN+rVV10 relaxation in a fixed cell (24 atoms, 16 k-points, cell with vacuum, 6 steps): 5 s on one H100 GPU.", "r²SCAN+rVV10 single point with band energies, 3 runs (bands at 20 k-points, cell with vacuum): from 93 s to 3.3 min (both of those: 32 atoms, 20 k-points) on 16 vCPUs (Intel Xeon), summing to 7.7 min.", "r²SCAN+rVV10 single point with band energies, 2 runs (8 atoms, bands at 1 k-point): 19 s (75 k-points) and 30 s (5×5×5 k-mesh) on 4 vCPUs (Intel Xeon).", "HSE06 single point with band energies (8 atoms, 75 k-points, bands at 3 k-points): 43 s on 16 vCPUs (AMD EPYC).", "HSE06 single point, 3 runs (24 atoms, 9 k-points, cell with vacuum): 76 s to 3.1 min each on 16 vCPUs (Intel Xeon), summing to 6.4 min.", "Together these used 11 vCPU-hours and 5 s of an H100.", "These runs were for 3 cuts of its faces together."]}}